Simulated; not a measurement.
{"formula": "Cr2AlB2", "space_group": "P4/mbm", "property": "magnetocrystalline anisotropy and orbital moments", "method": {"name": "r²SCAN with spin–orbit coupling, in the projected form, by second variation, summed by tetrahedra, without the spins' canting", "program": "dft", "known_error": "On 20 ferromagnetic metals in our tests, given their measured structures and orders, it had the measured easy direction for 16 and the anisotropy constant within a factor of two for 10, but another order can reverse its sign. r²SCAN has no unique form for spins that can tilt. On 60 random magnets with small cells, in the DFT code but with smearing, older PAW data and coarser k-meshes, the spin–orbit part in its multicollinear form, which we trust less, differed from the projected form's by a median of 21%, and had the other sign for 6."}, "notes": ["The anisotropy is for 0 K, and includes the dipolar energy. We haven't tested the orbital moments against measurements."], "caution": "The crystal's structure or ground state is in some doubt; see the notes after the results.", "values": {"anisotropy_constant_MJ_per_m3": 0.23, "anisotropy_energy_meV_per_magnetic_atom": 0.033, "easy_axis": "c", "direction_is_clear_of_the_k_point_error": true, "orbital_moments_μB": {"spins along c": {"Cr": 0.008}, "spins along a": {"Cr": 0.0}}}, "structure": {"cell": {"a": 5.568, "c": 2.928}, "sites": [["Cr", "4g", 0.1717, 0.6717, 0], ["Al", "2b", 0, 0, 0.5], ["B", "4h", 0.3869, 0.8869, 0.5]], "relaxed_in": "r²SCAN", "starting_structure": "a calculated one from the Alexandria database"}, "ground_state": {"method": "r²SCAN", "program": "dft", "energy_above_hull_meV_per_atom": null, "magnetic_order": "antiferromagnetic"}, "notes_on_the_results": {"notes": ["In the calculated order, spins are parallel out to 2.70 Å, and opposed in 2/3 of the Cr–Cr pairs at 2.92 Å and in none at 3.99 Å. The real crystal's pattern can be another.", "Spin–orbit coupling is added to the collinear state by second variation. In r²SCAN the spin moments within atomic spheres are Cr ±0.49 μB.", "The easy axis is c. Spins at right angles to it, along a, cost 0.0332 meV per magnetic atom more, so K = 0.234 MJ/m³, to within about 0.007 from the k-points and how they are summed.", "In meV per magnetic atom, the energy along a less that along c is made of +0.0289 from spin–orbit coupling in second variation with smearing, +0.0021 from removing the smearing and +0.0023 from the dipolar fields between the atoms (without a sample's shape). Half the change in each element's spin–orbit energy is Cr +0.0281, Al +0.0002, B +0.0000. That splits what two elements cause together equally between them, and would add up to the first part if second order were exact.", "Orbital moments are means over a site's atoms, projected on orthogonalised (Löwdin) atomic orbitals, in second variation, and positive where parallel to the atom's spin.", "The dipolar part is summed over the spin density of the run without spin–orbit coupling. It leaves out each atom's field on itself, taking an atom to be all the points that lie nearest to it. With touching spheres as the atoms, it would be +0.0019 meV per magnetic atom, in place of +0.0023.", "In its projected form, r²SCAN sees the spin density only along the direction that is being tested, so a tilt of the spins away from that direction has no exchange field. Symmetry lets the spins cant when they lie along some of these directions. The projected form leaves out the energy of that canting, which can exceed the whole anisotropy, and reverse its sign.", "The finest k-mesh has 4,000 points. The directions' energies are summed on it by tetrahedra, which have no smearing but converge more slowly with the k-mesh. The density, the spin and orbital moments and the elements' shares have a Gaussian smearing of 0.1 eV. The PAW data and the cutoff, of 528 eV, are the defaults of the DFT code.", "The remaining notes are on the crystal's structure and ground state.", "DFT often gives a metal weak moments that the real one lacks, so this one's may not be real.", "The energy above the hull isn't given."]}, "run_times": {"this_property": ["r²SCAN single point (10 atoms, 500 k-points, spin-polarised): 17 s on 4 vCPUs (Intel Xeon).", "NumPy and SciPy, dipolar sum over the spin density: 4 s on 4 vCPUs (Intel Xeon).", "r²SCAN single point with force-theorem magnetic anisotropy, continued from the converged state (10 atoms, 500 k-points, 4,000-point k-mesh for the non-self-consistent bands, spin-polarised): 3.0 min on 4 vCPUs (Intel Xeon).", "Together these used 13 vCPU-minutes."]}}